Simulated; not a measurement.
{"formula": "CuZn2AlS4", "space_group": "I-42m", "property": "Seebeck coefficient against doping and temperature", "of": {"carriers": "holes"}, "method": {"name": "Boltzmann equation at a constant relaxation time, on HSE06's bands with spin–orbit coupling, as our own script fitted them to its levels and r²SCAN's", "program": "The DFT code and BoltzTraP2 26.3.1"}, "notes": ["BoltzTraP2 interpolated the bands from 149 k-points that symmetry leaves distinct, and misses further points near the edges by about 2 meV.", "Each mass is that of one parabolic band with as many holes and the same conductivity or Seebeck coefficient.", "The values without an axis are for grains of all orientations side by side.", "While one sign of carrier conducts, the coefficient depends on how the relaxation time changes with energy, and not on its length. The second set of values has scattering in proportion to the density of states, which in doped crystals missed measurements by more, nearly always falling short, and sometimes had the wrong sign.", "Doping only moves the Fermi level in the static crystal's bands, which is crude at 10²¹ per cm³. Phonon drag and polarons are left out, and whether the crystal can be so doped or so heated isn't calculated.", "The remaining notes are on the crystal's structure and ground state.", "r²SCAN puts Cu's and Ag's filled d levels too high, so such a compound's gap is typically 0.6 to 1.1 eV too narrow, and can close."], "caution": "Some of these results are doubtful; see the notes after them.", "values": {"net_doping_per_cm3": [1e+18, 1e+19, 1e+20, 1e+21], "seebeck_coefficient_microvolt_per_K": {"300 K": [556, 363, 200, 95], "600 K": [712, 514, 324, 160], "900 K": [782, 584, 388, 204]}, "seebeck_coefficient_with_scattering_by_density_of_states_microvolt_per_K": {"300 K": [435, 243, 92, 33], "600 K": [579, 382, 198, 69], "900 K": [665, 468, 274, 112]}, "seebeck_coefficient_by_axis_microvolt_per_K": {"a": {"300 K": [573, 379, 209, 95], "600 K": [718, 520, 328, 161], "900 K": [785, 587, 391, 206]}, "c": {"300 K": [532, 340, 186, 94], "600 K": [702, 504, 316, 159], "900 K": [776, 578, 382, 200]}}, "conductivity_over_relaxation_time_1e18_per_ohm_m_s": {"300 K": [0.025, 0.24, 2.3, 20], "600 K": [0.02, 0.2, 2.0, 18], "900 K": [0.017, 0.17, 1.7, 15]}, "conductivity_over_relaxation_time_by_axis_1e18_per_ohm_m_s": {"a": {"300 K": [0.022, 0.22, 2.1, 20], "600 K": [0.019, 0.19, 1.9, 18], "900 K": [0.016, 0.16, 1.6, 15]}, "c": {"300 K": [0.031, 0.3, 2.5, 21], "600 K": [0.022, 0.22, 2.1, 19], "900 K": [0.018, 0.18, 1.7, 16]}}, "fermi_level_below_the_valence_band_top_eV": {"300 K": [-0.09, -0.03, 0.04, 0.16], "600 K": [-0.27, -0.15, -0.02, 0.13], "900 K": [-0.48, -0.3, -0.12, 0.08]}, "conductivity_mass_in_electron_masses": {"300 K": [1.1, 1.2, 1.2, 1.4], "600 K": [1.4, 1.4, 1.4, 1.6], "900 K": [1.7, 1.7, 1.7, 1.9]}, "seebeck_mass_in_electron_masses": {"300 K": [1.6, 1.7, 2.1, 3.4], "600 K": [2.7, 2.7, 2.9, 3.4], "900 K": [3.1, 3.1, 3.2, 3.3]}, "highest_power_factor_over_relaxation_time_1e10_W_per_m_K2_s": {"300 K": 18, "600 K": 46, "900 K": 63}, "doping_at_that_power_factor_per_cm3": {"300 K": 1e+21, "600 K": 1e+21, "900 K": 1e+21}, "seebeck_coefficient_at_that_power_factor_microvolt_per_K": {"300 K": 95, "600 K": 160, "900 K": 204}, "with_a_coefficient_of_at_least_100_microvolt_per_K": {"highest_power_factor_over_relaxation_time_1e10_W_per_m_K2_s": {"300 K": 18}, "doping_at_that_power_factor_per_cm3": {"300 K": 9e+20}, "seebeck_coefficient_at_that_power_factor_microvolt_per_K": {"300 K": 101}}, "gap_of_these_bands_eV": 3.08}, "structure": {"cell": {"a": 5.343, "c": 10.63}, "sites": [["Cu", "2a", 0, 0, 0], ["Zn", "4d", 0, 0.5, 0.25], ["Al", "2b", 0, 0, 0.5], ["S", "8i", 0.2463, 0.2463, 0.3786]], "relaxed_in": "r²SCAN", "starting_structure": "a calculated one, made by putting other elements into a structure from the Materials Project or the Crystallography Open Database and relaxing it with the learned potential PET-OMat"}, "ground_state": {"method": "r²SCAN", "program": "dft", "energy_above_hull_meV_per_atom": 1, "magnetic_order": "none"}, "notes_on_the_results": {"notes": ["The bands are r²SCAN's, corrected by a fit to HSE06's own levels at 56 k-points. Near the edges the fit misses a point that is left out of it by about 4 meV, on average.", "The bands have a gap of 3.08 eV, against a gap of 2.19 eV in r²SCAN with spin–orbit coupling.", "Within 0.3 eV of their top, the valence bands have maxima at Γ (one valley) and at Γ (one valley, shared by 2 bands, 0.12 eV lower).", "The highest power factor is sought among the dopings of 10¹⁷ to 10²¹ per cm³ that give the coefficient the carriers' own sign, and leave the Fermi level within 0.5 eV of the gap. At 300, 600 and 900 K it is still rising at one of those limits. At 300 K its coefficient is under 100 μV/K in size, so the carriers' own conduction of heat would leave a poor thermoelectric."], "on_the_method": {"known_error": "In our only tests with gaps over 1 eV in r²SCAN, on three oxides and TiCoSb, whose gaps reach 2.2 eV, it fell short of all 14 measured coefficients, typically by a third."}}, "run_times": {"this_property": ["r²SCAN+SOC single point with band energies, 4 runs (8 atoms, 75 k-points): from 10 s (bands at 28 k-points) to 18 s (bands at 73 k-points) on 16 vCPUs (AMD EPYC), summing to 51 s.", "r²SCAN+SOC single point with band energies, 2 runs (8 atoms, 75 k-points): 17 s (bands at 8 k-points) and 23 s (bands at 13 k-points) on 4 vCPUs (AMD EPYC).", "Gaussian-process model of a hybrid's correction to the bands, 3 runs: 1 to 2 s each on 4 vCPUs, summing to 4 s.", "HSE06+SOC single point with band energies, 2 runs (8 atoms, 32 k-points, light settings): 1.7 min (bands at 20 k-points) and 2.6 min (bands at 28 k-points) on 16 vCPUs (AMD EPYC).", "BoltzTraP2, band interpolation and Boltzmann transport (8 atoms, 12 bands, 149 irreducible k-points): 5 s on 4 vCPUs (AMD EPYC).", "BoltzTraP2, band interpolation and search for valleys (8 atoms, 12 bands, 149 irreducible k-points): 3 s on 4 vCPUs (AMD EPYC).", "Together these used 86 vCPU-minutes."]}}